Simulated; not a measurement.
{"formula": "ZnMn3O7", "space_group": "R-3", "property": "Bader charges", "method": {"name": "r²SCAN+U (U = 1.7 eV on Mn), with Bader's analysis of the density", "program": "our DFT code", "known_error": "In our tests on over 100 crystals, our DFT code's and VASP's mean charges of an element differed by 0.01 e in the median, and by about 0.3 e at most, in perchlorates, where our DFT code's match a calculation with all the electrons."}, "notes": ["Sites are numbered by element in the order of the structure's list, and are given only where an element's atoms differ by 0.05 e or more.", "A Bader charge is not an oxidation state: in a salt it's usually smaller, and in an alloy it also counts how the atoms share the space.", "Our own script averages the atoms' charges, and gives any maximum of the density on a bond between two like atoms of a non-metal or metalloid to those atoms.", "The remaining notes are on the crystal's structure and ground state.", "In our tests on oxides, the gap in r²SCAN with a U missed measured ones by 0.5 eV on average, and was about as often too wide as too narrow.", "r²SCAN+U can choose the wrong magnetic order, or give one to a crystal that really has none."], "structure": {"cell": {"a": 7.561, "c": 14.253}, "sites": [["Zn", "6c", 0, 0, 0.1269], ["Mn", "18f", 0.0496, 0.2445, 0.6654], ["O", "6c", 0, 0, 0.2641], ["O", "18f", 0.0445, 0.2378, 0.4002], ["O", "18f", 0.0532, 0.2585, 0.9276]], "relaxed_in": "r²SCAN+U (U = 1.7 eV on Mn)", "starting_structure": "a calculated one from the Materials Project"}, "values": {"mean_charges_e": {"Zn": 1.4, "Mn": 2.0, "O": -1.06}, "charges_of_unlike_sites_e": {"O1": -1.14, "O2": -1.02, "O3": -1.07}, "mean_basin_volumes_Å3": {"Zn": 10.6, "Mn": 6.7, "O": 12.4}}, "ground_state": {"method": "r²SCAN+U", "program": "our DFT code", "energy_above_hull_meV_per_atom": 20, "magnetic_order": "ferromagnetic"}, "run_times": {"this_property": ["Our DFT code, r²SCAN+U single point with Bader charges (22 atoms, 162 k-points, spin-polarised): 25 s on 16 vCPUs (AMD EPYC)."]}}